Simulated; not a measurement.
{"formula": "Cu2GeS3", "space_group": "Cc", "property": "the gap in a hybrid whose share of exact exchange follows the crystal's screening", "method": {"name": "a dielectric-dependent hybrid, starting from the crystal as relaxed in r²SCAN", "program": "dft", "run_in": "DD-r²SCANH with spin–orbit coupling", "in_general": "DD-r²SCANH is r²SCAN with a share 1/ε∞ of exact exchange at every range. Elements beyond Ni bring spin–orbit coupling, except beside some lanthanides. Zero-point motion, narrowing wide gaps by up to 1 eV, is omitted. Allowing for both, over 39 solids (Riemelmoser et al., 2026, Nat. Commun. 17, 8323) its mean error was 0.1 eV for gaps under 4.5 eV and 0.4 above. HSE06 rivals it only below 2 eV. The DFT code gives the permittivity and the levels, and our own scripts find the band edges among them.", "caveats": ["This hybrid has no fitted number, but its authors chose r²SCAN as its base by agreement with measured band gaps, and this crystal may have been among those compared."]}, "notes": ["The DFT code calculated the crystal as relaxed in r²SCAN, with no atom moved, in the dielectric-dependent hybrid DD-r²SCANH, which here is r²SCAN with 8.7% exact exchange at every range."], "values": {"band_gap_by_DD-r²SCANH_in_eV": 0.95, "excess_of_the_least_direct_gap_over_the_band_gap_by_DD-r²SCANH_in_eV": 0, "electronic_permittivity_by_r²SCAN": 11.52}, "structure": {"cell": {"a": 6.423, "b": 11.211, "c": 6.443, "beta": 109.05}, "sites": [["Cu", "4a", 0, 0.0848, 0], ["Cu", "4a", 0.0043, 0.2521, 0.4993], ["Ge", "4a", 0.02, 0.4126, 0.0186], ["S", "4a", 0.3796, 0.0824, 0.1328], ["S", "4a", 0.3807, 0.2471, 0.6259], ["S", "4a", 0.384, 0.4155, 0.1243]], "relaxed_in": "r²SCAN", "starting_structure": "a calculated one from the Materials Project"}, "notes_on_the_results": {"notes": ["That share is the inverse of the electronic permittivity, which by perturbation theory in r²SCAN is 11.5, the mean of the principal values 10.7, 11.4 and 12.4.", "Band gap in DD-r²SCANH, with spin–orbit coupling: 0.95 eV, direct, at Γ. Without the coupling the band gap is the same. The change that the coupling makes was found on a coarser k-mesh."]}, "run_times": {"this_calculation": ["r²SCAN DFPT permittivity and Born charges with their ground state (12 atoms, 192 k-points, further k-points of its own for the field's response): 94 s on 16 vCPUs (AMD EPYC).", "r²SCAN-based global hybrid single point, 4 runs (12 atoms): from 31 s (36 k-points) to 2.5 min (80 k-points) on 16 vCPUs, summing to 4.7 min.", "r²SCAN-based global hybrid single point with band energies, 2 runs (12 atoms, bands at 5 k-points): 52 s (36 k-points) and 3.3 min (80 k-points) on 16 vCPUs.", "r²SCAN+SOC single point with band energies (12 atoms, 4×4×4 k-mesh, with a search for the band edges over many further k-points): 31 s on 16 vCPUs (AMD EPYC).", "r²SCAN-based global hybrid+SOC single point (12 atoms, 36 k-points): 6.8 min on 16 vCPUs (Intel Xeon).", "r²SCAN-based global hybrid+SOC single point with band energies (12 atoms, 36 k-points, bands at 1 k-point): 2.9 min on 32 vCPUs (AMD EPYC).", "Together these used 6.2 vCPU-hours."]}}